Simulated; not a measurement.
{"formula": "Rb2AgBrCl3", "space_group": "Amm2", "property": "a calculation that gave no result", "of": {"calculation": "magnetocrystalline anisotropy", "settings": {"functional": "r2SCAN", "self-consistent": false}}, "method": {"name": "magnetocrystalline anisotropy, for the crystal as relaxed in r²SCAN+rVV10", "program": "dft"}, "notes": ["The remaining notes are on the crystal's structure and ground state.", "Without a U, the gap in r²SCAN+rVV10 of a compound with moments on an open d shell can be several times too narrow.", "r²SCAN+rVV10 can choose the wrong magnetic order, or give one to a crystal that really has none."], "structure": {"cell": {"a": 4.204, "b": 10.802, "c": 10.275}, "sites": [["Rb", "4d", 0, 0.2394, 0], ["Ag", "2b", 0.5, 0, 0.2535], ["Br", "2b", 0.5, 0, 0.5029], ["Cl", "2b", 0.5, 0, 0.0138], ["Cl", "4e", 0.5, 0.2258, 0.2521]], "relaxed_in": "r²SCAN+rVV10", "starting_structure": "a calculated one from the Open Quantum Materials Database"}, "ground_state": {"method": "r²SCAN+rVV10", "program": "dft", "energy_above_hull_meV_per_atom": 52, "magnetic_order": "antiferromagnetic"}, "notes_on_the_results": {"notes": ["The anisotropy is not settled, since the spins' response to spin–orbit coupling could not be solved in second variation. Self-consistent runs, which don't need that response, weren't made."]}, "run_times": {"this_calculation": ["r²SCAN single point with force-theorem magnetic anisotropy, stopped by an error (14 atoms, 45 k-points, spin-polarised): 2.2 min on 16 vCPUs (Intel Xeon).", "r²SCAN single point (14 atoms, 45 k-points, spin-polarised): 77 s on 4 vCPUs (Intel Xeon).", "pymatgen, Ewald sums of magnetic dipoles: 1 s on 4 vCPUs (AMD EPYC).", "Together these used 41 vCPU-minutes."]}}